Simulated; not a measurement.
{"formula": "ZrIr2", "space_group": "Fd-3m", "property": "surface energy and work function", "of": {"face": "(3 3 1)", "termination": "half a plane of Ir, with Zr at 0.21 Å beneath it as cut"}, "method": {"name": "r²SCAN on a slab", "program": "dft", "known_error": "In our r²SCAN tests, work functions were 0.2 eV too low on average and up to 0.7 (37 faces of 16 crystals), and five elements' mean surface energies within 21% of measurement; compounds' are untested."}, "notes": ["The surface stress is rough: in our test on one face of a metal, it went from 0.8 to 1.9 N/m with the mesh and the thickness.", "The cut leaves half of one plane on each side, and a face that ends in a whole plane can have very different values.", "The cut breaks 35.3 Zr–Ir (3.06 Å), 15.1 Ir–Ir (2.61 Å) and 8.4 Zr–Zr (3.20 Å) bonds per nm², for the two new faces together.", "The slab is bare and stoichiometric. A learned potential (PET-OMat) chose its cut and starting positions, from which r²SCAN relaxed it, with its middle held. A reconstruction may have been missed, and no other thickness was tried.", "The values leave out spin–orbit coupling.", "The remaining notes are on the crystal's structure and ground state.", "A real form can lie above another if it is made at high pressure or temperature. DFT can also misrank two forms, as r²SCAN puts rutile above anatase, and hcp Co above bcc."], "caution": "Some of these results are doubtful; see the notes after them.", "structure": {"origin_choice": 2, "cell": {"a": 7.385}, "sites": [["Zr", "8a", 0.125, 0.125, 0.125], ["Ir", "16d", 0.5, 0.5, 0.5]], "relaxed_in": "r²SCAN", "starting_structure": "a measured one from the Crystallography Open Database", "slab": {"atoms": 84, "thickness_A": 11.9, "surface_cell": {"a": 10.44, "b": 11.68, "gamma": 77.1}}}, "values": {"surface_energy_J_per_m2": 2.16, "work_function_eV": 3.98, "tensile_surface_stress_averaged_over_directions_N_per_m": 2.0, "outer_atoms_move_out_from_slab_middle_A": {"Ir": -0.31}}, "ground_state": {"method": "r²SCAN", "program": "dft", "energy_above_hull_meV_per_atom": 117, "magnetic_order": "none"}, "notes_on_the_results": {"notes": ["Relaxed in a learned potential, the crystal itself gains a little by distorting, which may have lowered this surface energy by up to 0.20 J/m².", "Another cut of this face gives 2.28 J/m², as the mean of its two sides.", "The remaining notes are on the crystal's structure and ground state.", "The crystal lies 117 meV per atom above another structure of this formula, one from Alexandria in space group I4_1/amd."]}, "run_times": {"this_property": ["The learned potential PET-OMat, first guess at the structure, which DFT may not use (6 atoms): 13 s on 4 vCPUs (AMD EPYC).", "The learned potential PET-OMat, screening and relaxations of candidate slabs, 3 runs (at most 112 atoms): from 77 s (1 face) to 2.7 min (7 faces) on 16 vCPUs, summing to 6.5 min.", "r²SCAN relaxation in a fixed cell, 6 runs (cell with vacuum): from 55 s (30 atoms, 35 k-points, 6 steps) to 4.5 min (84 atoms, 16 k-points, 7 steps) on 16 vCPUs (AMD EPYC), summing to 14 min.", "r²SCAN single point, 7 runs: from 37 s (6 atoms, 2,145 k-points) to 3.2 min (84 atoms, 30 k-points, cell with vacuum) on 16 vCPUs (AMD EPYC), summing to 11 min.", "r²SCAN single point (6 atoms, 1,980 k-points): 65 s on 4 vCPUs (AMD EPYC).", "r²SCAN single point, 3 runs: from 88 s (6 atoms, 2,200 k-points) to 5.5 min (12 atoms, 1,100 k-points) on 4 vCPUs (Intel Xeon 6975P-C), summing to 9.3 min.", "r²SCAN single point (60 atoms, 44 k-points, cell with vacuum): 6 s on one H100 GPU.", "r²SCAN single point (12 atoms, 1,170 k-points): 2.0 min on 16 vCPUs (Intel Xeon).", "r²SCAN relaxation in a fixed cell (60 atoms, 21 k-points, cell with vacuum, 7 steps): 7 s on one H100 GPU.", "Together these used 9.7 vCPU-hours and 12 s of an H100.", "These runs were for 7 cuts of its faces together."]}}